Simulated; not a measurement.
{"step": "NH3* + Cl* → NH2* + HCl*", "face": "ε-TaN(10-11)", "about": "Part of a network of reactions for the thermal atomic layer deposition of TaN on itself. The slab was cut from the crystal at rev-vdW-DF2's lattice (a = 5.210, c = 2.913 Å), and is 9.2 Å thick, with its lowest 58% of atoms held and N outermost. In rev-vdW-DF2 it had the lowest surface energy of 12 endings with the film's own formula, of 4 low-index faces that aren't polar, each in its smallest cell. In rev-vdW-DF2's tests of this slab with Cl, CO and an adatom, a finer k-mesh than the energies' moved an energy of adsorption by up to 0.02 eV (0.7%), a wider cell (where the site was the same) by 0.006 eV (0.3%), and more held layers by 0.03 eV (1.1%), where the percentages are of those energies' mean size. Vibrations are taken on a rigid slab, so by the reduced mass the stretch of a bond to one of its N, other than H's, can be a quarter or more too low. The film is taken to be this form of the crystal, though it may grow in another, or be amorphous.", "method": "Plane-wave PAW DFT in our DFT code. rev-vdW-DF2 made the structures and vibrations, from starts that learned potentials proposed, and r²SCAN+rVV10, optB88-vdW and RPBE are single points on those structures. optB88-vdW is close kin to rev-vdW-DF2, so their agreement shows little, and RPBE has no dispersion, so it binds large fragments too weakly. A star marks what is adsorbed. Each fragment is alone in its cell on a clean face, where a film that grows is crowded and rough. Energies are electronic, with no zero-point energy unless they say so. The slab is Ta48N48, with its lowest 56 atoms held, in a cell of 1.12 nm² by 25 Å, with a dipole correction. Its k-mesh is 2×2 shifted for structures and 3×3 shifted for energies, which are extrapolated from a Gaussian smearing of 0.2 eV. Each energy had a search for lower electronic states. rev-vdW-DF2's also tested for a magnet, and the other methods have spin only where it found one. Wavenumbers are with the slab held still, so by the reduced mass the stretch of a bond to one of its atoms is too low, by up to about half where that atom is much the lighter. Reactants and products are each at their lowest found, and apart, from runs that aren't among those timed here. Atoms count as bonded within 1.22 times the sum of their covalent radii plus 0.1 Å, and hollows of different stacking aren't told apart.", "search": "The learned potential PET-MAD began 18 scans and 40 guesses with the bonds half made, and refined the lowest. DFT tried 1 of the lowest paths, and a lower one may exist. Moves between sites and conformers are taken to be faster than the step. One calculator jumped between all these structures, which is the likely cause of any warning on its trajectory's energy.", "known_errors": ["Against 15 barriers of small molecules on Ru, Rh, Ir and NiAl, derived from measurements (three are those of functionals that match molecular beams, one of them RPBE), the mean absolute error was 0.41 eV (46% of the mean size) in rev-vdW-DF2, 0.50 (55%) in r²SCAN+rVV10, 0.35 (39%) in optB88-vdW and 0.16 (18%) in RPBE. On average rev-vdW-DF2 put the 7 from the gas 0.56 eV (77%) too low, the 5 splittings on the surface 0.29 eV (31%) too low and the 3 recombinations 0.28 eV (22%) too high. In rev-vdW-DF2, 29 differences between them of over 0.2 eV (0.87 on average) were 58% off, and 86% had the right sign. So rev-vdW-DF2 missed our pass mark (0.2 eV and 25%, with differences under 50% off and 85% right in sign). RPBE met it. Trends between faces are barely tested. No measured case had a halogen, a precursor or a large ligand, or was on Mo or a silicide.", "A random 162 steps were searched again on PET-MAD alone, about three times as hard and from another seed. In rev-vdW-DF2 its top was over 0.1 eV lower (about 14% of a typical barrier) in 24, and that much higher in 11. Only 10 of the lower ones were converged saddles that lead to the products, and those were at most 0.5 eV lower.", "As a test of the program alone, VASP made r²SCAN+rVV10 single points on the same structures for 1099 steps of smaller fragments without spin. Its barriers differed from our DFT code's by a mean 0.004 eV (0.6% of their mean size), and by at most 0.03."], "outcome": "On the lowest proposed path DFT couldn't converge this step's saddle, so the barrier is only an estimate, which may be too high or too low. The top is no stationary point: DFT relaxed it with its reacting coordinates held where PET-MAD's path was highest, and with springs on any other bond within the adsorbate that was about to part. ", "in_rev-vdW-DF2": {"apart": {"NH3*": "N to 1 Ta", "Cl*": "Cl to 2 Ta", "NH2*": "N to 2 Ta"}, "at_the_top": {"bonds_to_the_slab_Å": {"N1–Ta(s)": [2.01], "Cl5–Ta(s)": [2.75]}, "own_bonds_Å": {"N1–H2": 1.02, "N1–H3": 1.02, "H4–Cl5": 1.33}, "bader_charge_e": -0.56, "bader_charges_e": {"N1": -1.24, "H2": 0.37, "H3": 0.36, "H4": 0.3, "Cl5": -0.36}, "work_function_eV": {"clean": 4.28, "with_it": 3.85}, "d_band_centre_of_the_bonded_atoms_when_clean_eV": 0.78, "largest_move_of_a_slab_atom_Å": 0.17, "wavenumbers_cm-1": "214i 38 40 124 142 158 256 465 543 565 591 1483 2317 3397 3496", "structure_Å": "N1 0.00 0.00 1.49; H2 -0.98 -0.03 1.77; H3 0.60 -0.10 2.31; H4 0.29 2.67 1.41; Cl5 0.15 3.91 1.86; Ta(s) 0.68 0.03 -0.40; Ta(s) 0.75 5.16 -0.53"}}, "notes": ["HCl* has no energy, as it relaxed to Cl* + H*."], "doubts": ["Some of these results are doubtful; see the notes after them."], "notes_on_the_results": {"doubts": ["No minimum was found for HCl on this face, so the barrier leaves out the products. With HCl as a gas they lie 2.23 eV above the reactants in rev-vdW-DF2, and 0.23 eV above this top, so freeing it takes at least that much more."]}, "run_times": ["a search for a fragment's poses with the learned potential PET-MAD (100 atoms): 153 s on 16 vCPUs (Intel Xeon).", "a search for a step's saddles with the learned potential PET-MAD (101 atoms): 2,123 s on 16 vCPUs (AMD EPYC).", "rev-vdW-DF2 search for a saddle and its ends in our DFT code, with the learned potential PET-MAD choosing the steps (101 atoms): 512 s on 16 vCPUs (AMD EPYC).", "rev-vdW-DF2 relaxation of a slab in our DFT code (96 atoms): 72 s on 16 vCPUs (AMD EPYC).", "rev-vdW-DF2 single point on a slab in our DFT code, with a search for lower electronic states, 3 runs (96 to 101 atoms): 51 to 1,912 s each on 16 vCPUs (Intel Xeon).", "r²SCAN+rVV10 single point on a slab in our DFT code, with a search for lower electronic states, 2 runs (96 to 101 atoms): 290 to 514 s each on 16 vCPUs (AMD EPYC, Intel Xeon).", "optB88-vdW single point on a slab in our DFT code, with a search for lower electronic states, 2 runs (96 to 101 atoms): 78 to 101 s each on 16 vCPUs (AMD EPYC).", "RPBE single point on a slab in our DFT code, with a search for lower electronic states, 2 runs (96 to 101 atoms): 71 to 153 s each on 16 vCPUs (AMD EPYC, Intel Xeon).", "rev-vdW-DF2 force constants of an adsorbate by finite differences in our DFT code (101 atoms): 850 s on 16 vCPUs (AMD EPYC)."]}